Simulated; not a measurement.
{"formula": "CsSmGeSe4", "space_group": "P2_12_12_1", "property": "relaxed structure and ground state", "method": {"name": "PBE+D3", "program": "our DFT code", "in_general": "The crystal is relaxed with density functional theory in our DFT code, a plane-wave PAW code, using PBE+D3, with spin. That is PBE, a GGA functional, with the D3(BJ) correction for dispersion forces. DFT starts from a learned potential's guess (PET-MAD or PET-OMat) where that lies near the starting structure, and from the starting structure too where the guess goes far. A few collinear magnetic orders are tried wherever a moment survives, and the relaxation keeps the starting symmetry unless such an order lowers it. All this is at 0 K, for perfectly ordered crystals, without zero-point energy, spin–orbit coupling or a Hubbard U.", "caveats": ["Sm's empty 4f level may really lie below the conduction band, and narrow the gap.", "Holding 4f in the core can leave false steps in formation energy against La and Lu, which keep it in the valence. We haven't measured them in PBE+D3. A frozen 4f shell overstates the lanthanides' contraction. In our r²SCAN tests against measured cells, insulators' volumes were typically 2% too large with Pr or Nd and 1 to 2% too small with Dy to Tm, against 0.5% too large with Y, La or Lu.", "Our PAW files hold the 4f electrons of Sm in the core, as those of a trivalent ion, so its 4f moments and levels are left out unless a method treats that shell by name."]}, "notes": ["Sm is calculated as trivalent, with its 4f electrons held in the core, so their moment and levels are left out. Its PAW file is pslibrary's, regenerated by Quantum ESPRESSO 7.5's atomic code with an added f projector that was set by agreement with VASP."], "structure": {"cell": {"a": 6.701, "b": 7.045, "c": 18.297}, "sites": [["Cs", "4a", 0.0023, 0.0086, 0.0303], ["Sm", "4a", 0.2061, 0.5151, 0.7267], ["Ge", "4a", 0.2114, 0.0193, 0.3356], ["Se", "4a", 0.0501, 0.7354, 0.8566], ["Se", "4a", 0.0665, 0.5166, 0.0867], ["Se", "4a", 0.0931, 0.26, 0.8501], ["Se", "4a", 0.1027, 0.0844, 0.2151]], "relaxed_in": "PBE+D3", "starting_structure": "a measured one from the Crystallography Open Database", "before_relaxation": {"space_group": "P2_12_12_1", "cell": {"a": 6.707, "b": 7.067, "c": 18.334}, "sites": [["Cs", "4a", 0.007, 0.0073, 0.0307], ["Sm", "4a", 0.2068, 0.5184, 0.7265], ["Ge", "4a", 0.2108, 0.0177, 0.3356], ["Se", "4a", 0.0556, 0.7395, 0.8564], ["Se", "4a", 0.0641, 0.5145, 0.0879], ["Se", "4a", 0.0958, 0.2576, 0.8492], ["Se", "4a", 0.1034, 0.0794, 0.2161]]}}, "values": {"volume_Å3_per_atom": 30.85, "density_g_per_cm3": 5.17, "formation_energy_eV_per_atom": -1.172, "band_gap_eV": 1.58, "least_direct_gap_eV": 1.62, "magnetic_order_without_4f_moments": "none"}, "measured": ["Measured at 298 K: a = 6.707 Å, b = 7.067 Å and c = 18.334 Å (Martin and Dorhout, Inorganic Chemistry, 2003; COD 4310304). The relaxed volume is 0.6% smaller. In the measured cell, the relaxed fractional coordinates put every atom within 0.05 Å of its measured place."], "notes_on_the_results": {"notes": ["Relaxed CsSmGeSe₄: space group P2_12_12_1, 28 atoms in the primitive cell, 30.85 Å³ per atom, 5.17 g/cm³", "Neighbours: Cs has 9 Se at 3.49 to 4.35 Å and 1 Ge at 4.05 Å [1 more Se at 4.55 Å]. Sm has 7 Se at 2.95 to 3.11 Å. Ge has 4 Se at 2.34 to 2.39 Å [GeSe₄ tetrahedron, angles 102 to 116°]. Se1 and Se3 have 1 Ge at 2.38 to 2.39 Å, 2 Sm at 2.98 to 3.03 Å and 2 Cs at 3.73 to 4.05 Å. Se2 has 1 Ge at 2.34 Å, 1 Sm at 2.99 Å and 4 Cs (3 at 3.63 to 3.75 and 1 at 4.35 Å). Se4 has 1 Ge at 2.37 Å, 2 Sm at 2.95 and 3.11 Å and 1 Cs at 3.49 Å. The shortest Sm–Ge distance is 3.51 Å.", "DFT ends in this structure both from the starting structure and from a learned potential's guess.", "Formation energy: −1.172 eV per atom, from bcc Cs (space group Im-3m), rhombohedral Sm (space group R-3m), Ge (space group Fd-3m) and trigonal Se (space group P3_121).", "Holding 4f in the core can leave false steps in formation energy against La and Lu, which keep it in the valence. We haven't measured them in PBE+D3. A frozen 4f shell overstates the lanthanides' contraction. In our r²SCAN tests against measured cells, insulators' volumes were typically 2% too large with Pr or Nd and 1 to 2% too small with Dy to Tm, against 0.5% too large with Y, La or Lu. Sm's empty 4f level may really lie below the conduction band, and narrow the gap.", "Magnetism: no moments survive from a start with parallel spins. Sm's 4f moment is left out, since its 4f electrons are held in the core.", "Band gap (PBE+D3): 1.58 eV, indirect, from Γ to the zone-boundary point k = (0.5, 0, 0). The least direct gap is 1.62 eV, at Γ. Here k is in the reciprocal axes of the conventional cell."]}, "run_times": {"this_calculation": ["The learned potential PET-OMat, first guess at the structure, which DFT may not use (28 atoms): 8 s on 4 vCPUs (AMD EPYC).", "Our DFT code, PBE+D3 single point, 3 runs (28 atoms): from 80 s to 93 s (both of those: 12 k-points, spin-polarised) on 4 vCPUs (AMD EPYC), summing to 4.3 min.", "Our DFT code, PBE+D3 relaxation (28 atoms, 12 k-points, 10 steps): 3.0 min on 16 vCPUs (Intel Xeon).", "Our DFT code, PBE+D3 relaxation (28 atoms, 8 k-points, 4 steps): 2.6 min on 4 vCPUs (Intel Xeon).", "Our DFT code, PBE+D3 single point with band energies, 2 runs (28 atoms, 12 k-points): 64 s (bands at 16 k-points) and 98 s (bands at 34 k-points) on 16 vCPUs (Intel Xeon).", "s-dftd3, D3 dispersion energies at several volumes (28 atoms): 2 s on 4 vCPUs (AMD EPYC).", "Together these used 2.0 vCPU-hours."]}}